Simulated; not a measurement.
{"formula": "Sc3ZnAl3", "space_group": "Imm2", "property": "electric field gradients and quadrupole couplings", "method": {"name": "r²SCAN", "program": "dft", "known_error": "In our tests on 74 crystals, none a known magnet or with a U, 83 quadrupole couplings lay typically 10% from the measured ones, but small ones can be far off, and in four salts with nearly degenerate d orbitals Fe's Mössbauer splittings were mostly 1.6 to 3 times too large."}, "notes": ["The gradients are for atoms at rest. Vzz is the tensor's principal value of largest size. A coupling is the size of eQVzz/h, for the isotope's tabulated quadrupole moment Q (Stone, IAEA, INDC(NDS)-0833, 2021). A site's number counts its element's sites in the structure's order.", "The gradients are those of the magnetic state, whose order, uneven filling of the orbitals or slight distortion can give a site a gradient or an asymmetry that the structure's symmetry forbids. Where it makes a site's atoms differ, the largest is given. An NQR line leaves out the hyperfine field of that order, which would split it."], "caution": "Some of these results are doubtful; see the notes after them.", "structure": {"cell": {"a": 3.279, "b": 4.355, "c": 18.683}, "sites": [["Sc", "2a", 0, 0, 0], ["Sc", "2a", 0, 0, 0.3975], ["Sc", "2b", 0, 0.5, 0.198], ["Zn", "2b", 0, 0.5, 0.6298], ["Al", "2a", 0, 0, 0.5585], ["Al", "2a", 0, 0, 0.8396], ["Al", "2b", 0, 0.5, 0.7635]], "relaxed_in": "r²SCAN", "starting_structure": "a calculated one from the Alexandria database"}, "values": {"sites": {"Sc1": {"Vzz_1e21_V_per_m2": -2.11, "asymmetry": 0.56, "isotope": "45Sc", "quadrupole_coupling_size_MHz": 11.2, "highest_NQR_line_MHz": 2.33}, "Sc2": {"Vzz_1e21_V_per_m2": -2.15, "asymmetry": 0.7, "isotope": "45Sc", "quadrupole_coupling_size_MHz": 11.5, "highest_NQR_line_MHz": 2.33}, "Sc3": {"Vzz_1e21_V_per_m2": -2.86, "asymmetry": 0.02, "isotope": "45Sc", "quadrupole_coupling_size_MHz": 15.2, "highest_NQR_line_MHz": 3.26}, "Zn": {"Vzz_1e21_V_per_m2": 5.07, "asymmetry": 0.09, "isotope": "67Zn", "quadrupole_coupling_size_MHz": 14.9, "highest_NQR_line_MHz": 4.48}, "Al1": {"Vzz_1e21_V_per_m2": 2.64, "asymmetry": 0.17, "Vzz_axis": "along a", "isotope": "27Al", "quadrupole_coupling_size_MHz": 9.34, "highest_NQR_line_MHz": 2.79}, "Al2": {"Vzz_1e21_V_per_m2": 2.55, "asymmetry": 0.06, "Vzz_axis": "along a", "isotope": "27Al", "quadrupole_coupling_size_MHz": 9.05, "highest_NQR_line_MHz": 2.71}, "Al3": {"Vzz_1e21_V_per_m2": 2.1, "asymmetry": 0.29, "Vzz_axis": "along a", "isotope": "27Al", "quadrupole_coupling_size_MHz": 7.45, "highest_NQR_line_MHz": 2.2}}}, "ground_state": {"method": "r²SCAN", "program": "dft", "energy_above_hull_meV_per_atom": 29, "magnetic_order": "ferromagnetic", "kind_of_order_is_decided_in_this_method": false}, "notes_on_the_results": {"notes": ["By Löwdin's projections, Al1's p orbital along the axis of Vzz holds 0.81 electrons, and the two across it 1.05 each on average; Al2's p orbital along the axis of Vzz holds 0.77 electrons, and the two across it 0.90 each on average; Al3's p orbital along the axis of Vzz holds 0.81 electrons, and the two across it 0.91 each on average. These counts move charge from anions to cations, so they compare only between sites with like neighbours, and to about 0.03 electron. In our tests such counts followed large changes of a gradient, but not always those of about 10%.", "At Sc1, Sc2, Sc3 and Zn, a coarser mesh of k-points may change the gradient by up to a quarter, or by 0.04 × 10²¹ V/m² where it is small.", "The remaining notes are on the crystal's structure and ground state.", "The magnetic order is undecided, since the lowest states are too close to rank with confidence. DFT often gives a metal weak moments that the real one lacks, so this one's may not be real."]}, "run_times": {"this_property": ["r²SCAN single point with electric field gradients, 2 runs (7 atoms, spin-polarised): 56 s (1,620 k-points) and 82 s (3,125 k-points) on 16 vCPUs (AMD EPYC).", "r²SCAN single point (7 atoms, 720 k-points, spin-polarised): 32 s on 16 vCPUs (AMD EPYC).", "Together these used 45 vCPU-minutes."]}}